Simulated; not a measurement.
{"formula": "NiIn2Se4", "space_group": "P1", "property": "effective masses", "method": {"name": "r²SCAN+rVV10 without spin–orbit coupling or phonons, as the bare bands' conductivity masses, averaged over each edge's carriers at 300 K", "program": "The DFT code and BoltzTraP2 26.3.1", "known_error": "We have no test on magnets, whose masses depend strongly on the functional."}, "notes": ["A carrier's mass is the harmonic mean over directions.", "The distance to the next band is the least at one k-point, among the states within 0.1 eV of the edge.", "Spin–orbit coupling on its heavy atoms can change the masses markedly.", "The moments are held in their order, which a real crystal may have lost at 300 K. Another order, even of nearly the same energy, can halve or double a heavy mass.", "The remaining notes are on the crystal's structure and ground state.", "Without a U, the gap in r²SCAN+rVV10 of a compound with moments on an open d shell can be several times too narrow.", "r²SCAN+rVV10 can choose the wrong magnetic order, or give one to a crystal that really has none."], "caution": "Some of these results are doubtful; see the notes after them.", "values": {"electron_mass_mₑ": 1.4, "electron_masses_by_direction_mₑ": {"at 13° from [11−1]": 0.87, "at 13° from [1−11]": 1.4, "at 13° from [011]": 3.2}, "electron_density_of_states_mass_mₑ": 1.4, "effective_density_of_conduction_states_at_300_K_per_cm3": 4.2e+19, "distance_to_the_next_conduction_band_of_its_spin_eV": 0.2, "hole_mass_mₑ": 0.45, "hole_masses_by_direction_mₑ": {"at 21° from [01−1]": 0.19, "at 11° from a": 0.93, "at 17° from [011]": 4.4}, "hole_density_of_states_mass_mₑ": 0.88, "effective_density_of_valence_states_at_300_K_per_cm3": 2.1e+19, "distance_to_the_next_valence_band_of_its_spin_eV": 0.32}, "structure": {"cell": {"a": 5.506, "b": 5.706, "c": 6.931, "alpha": 67.49, "beta": 66.91, "gamma": 89.94}, "sites": [["Ni", "1a", 0, 0, 0], ["In", "1a", 0.4731, 0.492, 0.0034], ["In", "1a", 0.7101, 0.2314, 0.5074], ["Se", "1a", 0.0836, 0.6388, 0.271], ["Se", "1a", 0.302, 0.3971, 0.7334], ["Se", "1a", 0.5859, 0.0695, 0.2492], ["Se", "1a", 0.8863, 0.8656, 0.7539]], "relaxed_in": "r²SCAN+rVV10", "starting_structure": "a calculated one from the Open Quantum Materials Database"}, "ground_state": {"method": "r²SCAN+rVV10", "program": "dft", "energy_above_hull_meV_per_atom": 51, "magnetic_order": "antiferromagnetic"}, "notes_on_the_results": {"notes": ["The gap of these bands, 0.47 eV, is well under HSE06's, 1.69, but HSE06 can overstate the gaps of such compounds, so either may be the nearer.", "The real crystal may be a metal, without these band edges.", "The magnetic cell is twice as large as the crystal's primitive cell. That folds the bands, so the next band can be the same one, brought from another wavevector.", "The remaining notes are on the crystal's structure and ground state.", "The crystal's relaxation began in space group I-4 with 7 atoms in the primitive cell, and didn't keep that symmetry."]}, "run_times": {"this_property": ["r²SCAN+rVV10 single point with band energies, 5 runs (14 atoms, 126 k-points, spin-polarised): from 61 s (bands at 82 k-points) to 2.0 min (bands at 291 k-points) on 16 vCPUs (AMD EPYC), summing to 8.2 min.", "BoltzTraP2, band interpolation and Boltzmann transport (14 atoms, 8 bands, 598 irreducible k-points): 11 s on 4 vCPUs (AMD EPYC).", "Together these used 2.2 vCPU-hours."]}}